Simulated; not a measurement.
{"formula": "Ba(OH)I", "space_group": "Pnma", "property": "Seebeck coefficient against doping and temperature", "of": {"carriers": "electrons"}, "method": {"name": "Boltzmann equation at a constant relaxation time, on HSE06's bands with spin–orbit coupling, as our own script fitted them to its levels and r²SCAN's", "program": "The DFT code and BoltzTraP2 26.3.1", "known_error": "In our only tests with gaps over 1 eV in r²SCAN, on three oxides and TiCoSb, whose gaps reach 2.2 eV, it fell short of all 14 measured coefficients, typically by a third. Our checks add no k-points between the lines that a note describes, so a value can occasionally be off by several times what they show, above all where many bands cross near an edge, as in a supercell."}, "notes": ["Each mass is that of one parabolic band with as many electrons and the same conductivity or Seebeck coefficient.", "The values without an axis are for grains of all orientations side by side.", "While one sign of carrier conducts, the coefficient depends on how the relaxation time changes with energy, and not on its length. The second set of values has scattering in proportion to the density of states, which in doped crystals missed measurements by more, nearly always falling short, and sometimes had the wrong sign.", "Doping only moves the Fermi level in the static crystal's bands, which is crude at 10²¹ per cm³. Phonon drag and polarons are left out, and whether the crystal can be so doped or so heated isn't calculated.", "The remaining notes are on the crystal's structure and ground state.", "The gap in r²SCAN+rVV10 is typically 20 to 30% too narrow, by our tests.", "With spin–orbit coupling a gap in r²SCAN+rVV10 is usually too narrow, so it needn't be nearer the real one than the gap without."], "values": {"net_doping_per_cm3": [1e+18, 1e+19, 1e+20, 1e+21], "seebeck_coefficient_microvolt_per_K": {"300 K": [-373, -195, -99, -27], "600 K": [-519, -328, -170, -59], "900 K": [-601, -405, -224, -87]}, "seebeck_coefficient_with_scattering_by_density_of_states_microvolt_per_K": {"300 K": [-300, -111, -29, 9], "600 K": [-404, -212, -69, 8], "900 K": [-481, -286, -116, -5]}, "seebeck_coefficient_by_axis_microvolt_per_K": {"a": {"300 K": [-360, -183, -90, -25], "600 K": [-504, -313, -160, -53], "900 K": [-588, -393, -215, -80]}, "b": {"300 K": [-383, -205, -110, -33], "600 K": [-538, -347, -186, -68], "900 K": [-621, -425, -242, -97]}, "c": {"300 K": [-370, -190, -83, 10], "600 K": [-496, -304, -140, -15], "900 K": [-563, -367, -184, -47]}}, "conductivity_over_relaxation_time_1e18_per_ohm_m_s": {"300 K": [0.078, 0.74, 5.6, 36], "600 K": [0.061, 0.59, 5.2, 33], "900 K": [0.05, 0.49, 4.5, 30]}, "conductivity_over_relaxation_time_by_axis_1e18_per_ohm_m_s": {"a": {"300 K": [0.066, 0.61, 4.0, 24], "600 K": [0.046, 0.45, 3.6, 22], "900 K": [0.035, 0.35, 3.1, 19]}, "b": {"300 K": [0.1, 1.0, 8.6, 72], "600 K": [0.091, 0.9, 8.5, 67], "900 K": [0.081, 0.81, 7.8, 60]}, "c": {"300 K": [0.064, 0.61, 4.2, 11], "600 K": [0.046, 0.44, 3.5, 11], "900 K": [0.032, 0.32, 2.7, 11]}}, "fermi_level_above_the_conduction_band_bottom_eV": {"300 K": [-0.04, 0.03, 0.14, 0.39], "600 K": [-0.16, -0.04, 0.11, 0.37], "900 K": [-0.32, -0.14, 0.06, 0.34]}, "conductivity_mass_in_electron_masses": {"300 K": [0.36, 0.38, 0.5, 0.79], "600 K": [0.46, 0.47, 0.54, 0.84], "900 K": [0.57, 0.57, 0.62, 0.93]}, "seebeck_mass_in_electron_masses": {"300 K": [0.39, 0.43, 0.76, 0.89], "600 K": [0.61, 0.63, 0.79, 0.99], "900 K": [0.77, 0.78, 0.85, 1.0]}, "highest_power_factor_over_relaxation_time_1e10_W_per_m_K2_s": {"300 K": 5.6, "600 K": 16, "900 K": 28}, "doping_at_that_power_factor_per_cm3": {"300 K": 2e+20, "600 K": 2e+20, "900 K": 3e+20}, "seebeck_coefficient_at_that_power_factor_microvolt_per_K": {"300 K": -82, "600 K": -124, "900 K": -143}, "with_a_coefficient_of_at_least_100_microvolt_per_K": {"highest_power_factor_over_relaxation_time_1e10_W_per_m_K2_s": {"300 K": 5.4}, "doping_at_that_power_factor_per_cm3": {"300 K": 9e+19}, "seebeck_coefficient_at_that_power_factor_microvolt_per_K": {"300 K": -101}}, "gap_of_these_bands_eV": 4.95}, "structure": {"cell": {"a": 7.981, "b": 4.481, "c": 11.002}, "sites": [["Ba", "4c", 0.1884, 0.25, 0.0813], ["O", "4c", 0.3676, 0.25, 0.4646], ["H", "4c", 0.285, 0.25, 0.4005], ["I", "4c", 0.4695, 0.25, 0.8195]], "relaxed_in": "r²SCAN+rVV10", "starting_structure": "a calculated one from the Materials Project"}, "ground_state": {"method": "r²SCAN+rVV10", "program": "dft", "energy_above_hull_meV_per_atom": 0, "magnetic_order": "none"}, "notes_on_the_results": {"notes": ["The bands are r²SCAN's, corrected by a fit to HSE06's own levels at 50 k-points. Near the edges the fit misses a point that is left out of it by about 10 meV, on average.", "The bands have a gap of 4.95 eV, against a gap of 4.49 eV in r²SCAN with spin–orbit coupling.", "Within 0.3 eV of their bottom, the conduction bands have minima at Γ (one valley) and at Γ (one valley, 0.09 eV higher).", "The sums count the calculated bands' states within 1.2 eV of the band edges, with BoltzTraP2's limit on the Fermi function's argument (fd._FD_XMAX) set to 60. For the second set, our script finds the mean squared velocity at each energy in bins of 0.005 meV, on up to eight randomly shifted k-meshes.", "BoltzTraP2 interpolated the bands from 365 k-points that symmetry leaves distinct, and misses further points near the edges by about 1 meV. The crystal's lattice planes lie up to 11.0 Å apart, so each k-point near a band edge was put on a line of 12 across the zone, at right angles to those planes. As a check, the sums were repeated with lines of half as many, and with a Fourier series that is smoother from one line to the next, each time with other random shifts. That changes the given tables of Seebeck coefficients and conductivities by 4% or less, with a coefficient's size taken as at least 86 μV/K and at most 500.", "The highest power factor is sought among the dopings of 10¹⁷ to 10²¹ per cm³ that give the coefficient the carriers' own sign, and leave the Fermi level within 0.5 eV of the gap. At 300 K its coefficient is under 100 μV/K in size, so the carriers' own conduction of heat would leave a poor thermoelectric."]}, "run_times": {"this_property": ["r²SCAN single point, 2 runs (16 atoms): 10 s (30 k-points) and 23 s (108 k-points) on 4 vCPUs (AMD EPYC).", "r²SCAN single point with band energies (16 atoms, 30 k-points, bands at 66 k-points): 23 s on 16 vCPUs (Intel Xeon).", "r²SCAN single point with band energies, 2 runs (16 atoms, 30 k-points): 13 s (bands at 6 k-points) and 14 s (bands at 9 k-points) on 4 vCPUs (AMD EPYC).", "r²SCAN+SOC single point with band energies, 6 runs (16 atoms, 30 k-points): from 11 s (bands at 5 k-points) to 48 s (bands at 84 k-points) on 16 vCPUs (AMD EPYC), summing to 2.4 min.", "Gaussian-process model of a hybrid's correction to the bands, 4 runs: 1 to 2 s each on 4 vCPUs (AMD EPYC), summing to 6 s.", "HSE06+SOC single point with band energies, 4 runs (16 atoms, 18 k-points, light settings): from 63 s to 91 s (both of those: bands at 12 k-points) on 32 vCPUs (AMD EPYC), summing to 5.5 min.", "r²SCAN+SOC single point with band energies, 3 runs (16 atoms, 30 k-points): from 45 s (bands at 80 k-points) to 2.1 min (bands at 81 k-points) on 16 vCPUs (Intel Xeon), summing to 4.6 min.", "BoltzTraP2, band interpolation and Boltzmann transport, 3 runs (16 atoms, 14 bands): from 42 s to 58 s (both of those: 365 irreducible k-points) on 4 vCPUs (Intel Xeon), summing to 2.5 min.", "BoltzTraP2, band interpolation and search for valleys (16 atoms, 14 bands, 130 irreducible k-points): 11 s on 4 vCPUs (Intel Xeon).", "Together these used 5.1 vCPU-hours."]}}